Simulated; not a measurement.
{"formula": "C28H20N2O4", "space_group": "P-1", "property": "Bader charges", "method": {"name": "r²SCAN+rVV10, with Bader's analysis of the density", "program": "our DFT code", "known_error": "In our tests on over 100 crystals, our DFT code's and VASP's mean charges of an element differed by 0.01 e in the median, and by about 0.3 e at most, in perchlorates, where our DFT code's match a calculation with all the electrons."}, "notes": ["Sites are numbered by element in the order of the structure's list, and are given only where an element's atoms differ by 0.05 e or more.", "A Bader charge is not an oxidation state: in a salt it's usually smaller, and in an alloy it also counts how the atoms share the space.", "Our own script averages the atoms' charges, and gives any maximum of the density on a bond between two like atoms of a non-metal or metalloid to those atoms.", "The remaining notes are on the crystal's structure and ground state.", "In a crystal of molecules, the gap in r²SCAN+rVV10 was typically 35 to 45% narrower than by G₀W₀ in our tests."], "structure": {"cell": {"a": 5.471, "b": 7.958, "c": 13.162, "alpha": 73.22, "beta": 82.24, "gamma": 74.44}, "sites": [["C", "2i", -0.002, 0.0986, 0.114], ["C", "2i", 0.0197, 0.7175, 0.6314], ["C", "2i", 0.0608, 0.5322, 0.676], ["C", "2i", 0.0612, 0.7596, 0.306], ["C", "2i", 0.0751, 0.7133, 0.9286], ["C", "2i", 0.095, 0.5625, 0.3483], ["C", "2i", 0.172, 0.9819, 0.8108], ["C", "2i", 0.1732, 0.1923, 0.4381], ["C", "2i", 0.2355, 0.9904, 0.0797], ["C", "2i", 0.2903, 0.471, 0.4165], ["C", "2i", 0.3064, 0.6124, 0.8977], ["C", "2i", 0.3288, 0.2864, 0.4621], ["C", "2i", 0.4054, 0.8835, 0.7804], ["C", "2i", 0.4729, 0.6977, 0.8242], ["H", "2i", 0.0544, 0.3493, 0.0124], ["H", "2i", 0.1371, 0.7921, 0.6513], ["H", "2i", 0.2119, 0.4613, 0.7293], ["H", "2i", 0.202, 0.0478, 0.4728], ["H", "2i", 0.2795, 0.8437, 0.1119], ["H", "2i", 0.3605, 0.4671, 0.9317], ["H", "2i", 0.3433, 0.3797, 0.1986], ["H", "2i", 0.4089, 0.5484, 0.4323], ["H", "2i", 0.4791, 0.2169, 0.5164], ["H", "2i", 0.5337, 0.9536, 0.7249], ["O", "2i", 0.1166, 0.1686, 0.7679], ["O", "2i", 0.175, 0.8497, 0.3323], ["N", "2i", 0.3937, 0.0634, 0.011]], "relaxed_in": "r²SCAN+rVV10", "starting_structure": "a measured one from the Crystallography Open Database"}, "values": {"mean_charges_e": {"C": 0.18, "H": 0.07, "O": -1.2, "N": -0.82}, "charges_of_unlike_sites_e": {"C1": 0.02, "C2": -0.02, "C3": -0.04, "C4": 1.59, "C5": -0.03, "C6": -0.02, "C7": 0.44, "C8": -0.03, "C9": 0.69, "C10": -0.03, "C11": -0.03, "C12": -0.03, "C13": 0.0, "C14": -0.03, "O1": -1.18, "O2": -1.23}, "mean_basin_volumes_Å3": {"C": 10.3, "H": 6.5, "O": 16.4, "N": 15.1}}, "ground_state": {"method": "r²SCAN+rVV10", "program": "our DFT code", "energy_above_hull_meV_per_atom": 243, "magnetic_order": "none"}, "notes_on_the_results": {"notes": ["The basins leave out 3% of the cell, where the density is under 0.001 electrons per bohr³."]}, "run_times": {"this_property": ["Our DFT code, r²SCAN+rVV10 single point with Bader charges (54 atoms, 100 k-points): 41 s on 16 vCPUs (AMD EPYC)."]}}